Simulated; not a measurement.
{"formula": "Sc12TiAl3", "space_group": "P4/mmm", "property": "orbital make-up of the electronic states", "method": {"name": "r²SCAN, with Löwdin's projections of the states", "program": "our DFT code", "known_error": "In our tests on 61 crystals, our DFT code and VASP agreed within 0.05 eV on a centre and 1 point on a share nine times in ten, but another choice of orbitals often changes a share by 10 to 60% of itself, and typically moves a centre by 0.1 eV, or by 0.3 for an early metal's d and 0.7 for a metal's p."}, "notes": ["Our DFT code projects the states on free atoms' orbitals, made orthogonal by Löwdin's method, and our own script averages over energy, so counts and shares are approximate.", "A shell's centre is the mean energy of the middle 80% of its filled states, over all its element's atoms, and its marks are the means around their 10% and 90% points. Its count includes its share of the bonds, so a formally empty shell has one too.", "Energies are from the Fermi level, and states are counted down to −17 eV. A shell may have gaps between its marks, so its centre is a mean and needn't be a level. Weight in a distant band can pull a mark far out, and the centre too.", "Densities of states are of both spins, and are converged to about 5%, except beside narrow peaks and in dips. Those at the Fermi level are averaged over about 0.1 eV, so beside a steep edge they take in its tail.", "The rest of the states lies in shells that aren't named, such as most elements' outer s, or in no orbital, as between the atoms. Most metals' empty p shells aren't projected on, so their neighbours' counts and shares take in part of that weight.", "The d shell of Sc is wide enough to take in part of the neighbours' states, so its weight in the filled states and at the Fermi level can be too high.", "The remaining notes are on the crystal's structure and ground state.", "r²SCAN can give a metal moments that are too large, or that the real one lacks, and can choose the wrong order."], "values": {"filled_shells": {"Sc 3d": {"electrons_per_atom": 1.9, "centre_eV": -1.02, "lower_mark_eV": -2.8, "upper_mark_eV": -0.2}, "Ti 3d": {"electrons_per_atom": 2.8, "centre_eV": -0.78, "lower_mark_eV": -1.7, "upper_mark_eV": -0.3}, "Al 3p": {"electrons_per_atom": 2.8, "centre_eV": -1.82, "lower_mark_eV": -3.5, "upper_mark_eV": -0.7}}, "states_at_the_fermi_level_per_eV_per_atom": 0.87, "mean_states_per_eV_per_atom_in_ranges_from_the_fermi_level": {"−1.5 to 0 eV": 1.09, "−0.3 to 0 eV": 1.07, "0 to 0.3 eV": 0.89, "0 to 1.5 eV": 1.25}, "shares_at_the_fermi_level_percent": {"Sc 3d": 79, "Ti 3d": 5, "Al 3p": 4, "the rest": 12}, "states_at_the_fermi_level_per_eV_per_atom_of_its_element": {"Sc 3d": 0.92, "Ti 3d": 0.68, "Al 3p": 0.19}}, "structure": {"cell": {"a": 4.437, "c": 18.009}, "sites": [["Sc", "1a", 0, 0, 0], ["Sc", "1b", 0, 0, 0.5], ["Sc", "2g", 0, 0, 0.2547], ["Sc", "4i", 0, 0.5, 0.1287], ["Sc", "4i", 0, 0.5, 0.3763], ["Ti", "1c", 0.5, 0.5, 0], ["Al", "1d", 0.5, 0.5, 0.5], ["Al", "2h", 0.5, 0.5, 0.253]], "relaxed_in": "r²SCAN", "starting_structure": "a calculated one from the Alexandria database"}, "ground_state": {"method": "r²SCAN", "program": "our DFT code", "energy_above_hull_meV_per_atom": 62, "magnetic_order": "ferrimagnetic"}, "notes_on_the_results": {"notes": ["Within 1.5 eV of the Fermi level the density of states, per eV and atom and averaged over about 0.1 eV, is highest (1.65) at +0.90 eV. Within 1.5 eV of the Fermi level it is lowest (0.80) at the lower end of that range."]}, "run_times": {"this_property": ["Our DFT code, r²SCAN single point with density of states (16 atoms, 192 k-points, 900-point k-mesh for the density of states, spin-polarised): 60 s on 16 vCPUs (AMD EPYC)."]}}